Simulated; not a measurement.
{"formula": "CaFe2(PO4)2", "space_group": "C2/c", "property": "refractive index and optical absorption", "method": {"name": "r²SCAN+U by independent particles, moved to HSE06's gap, without excitons, local fields, phonons or spin–orbit coupling", "program": "dft", "known_error": "We have no test on magnets, and in our tests on 54 other crystals with direct gaps over 1.2 eV, it missed the refractive index measured below the gap by 3% on average."}, "notes": ["In a magnet one shift for all transitions is crude, and those within an ion's own shell, which colour many such crystals, are missing.", "The onsets share the error of HSE06's gap. In our tests on 44 magnetic insulators of 3d metals, HSE06 missed the measured gap, mostly an edge of absorption, by 0.7 eV on average, and was usually too wide.", "The remaining notes are on the crystal's structure and ground state.", "In our tests on oxides, the gap in r²SCAN with a U missed measured ones by 0.5 eV on average, and was about as often too wide as too narrow.", "r²SCAN+U can choose the wrong magnetic order, or give one to a crystal that really has none."], "caution": "The crystal's structure or ground state is in some doubt; see the notes after the results.", "structure": {"cell": {"a": 16.651, "b": 5.058, "c": 17.247, "beta": 118.05}, "sites": [["Ca", "8f", 0.1617, 0.1595, 0.1479], ["Fe", "4c", 0.25, 0.25, 0], ["Fe", "4e", 0, 0.0986, 0.25], ["Fe", "8f", 0.0914, 0.2048, 0.4588], ["P", "8f", 0.0164, 0.2945, 0.6102], ["P", "8f", 0.2162, 0.2239, 0.3685], ["O", "8f", 0.0292, 0.4034, 0.1246], ["O", "8f", 0.0573, 0.1414, 0.6973], ["O", "8f", 0.0855, 0.2288, 0.9479], ["O", "8f", 0.0714, 0.2012, 0.5638], ["O", "8f", 0.1169, 0.2419, 0.3535], ["O", "8f", 0.2247, 0.3131, 0.2887], ["O", "8f", 0.2251, 0.0864, 0.5546], ["O", "8f", 0.2485, 0.4399, 0.1043]], "relaxed_in": "r²SCAN+U (U = 2.5 eV on Fe)", "starting_structure": "a calculated one from the Materials Project"}, "values": {"refractive_index_at_long_wavelengths": 1.71, "electronic_permittivity": 2.91, "refractive_index_at_589_nm": 1.73, "refractive_index_at_589_nm_by_polarisation": {"along b": 1.72, "at 43° from a": 1.72, "at 15° from c": 1.74}, "birefringence_at_long_wavelengths": 0.014, "birefringence_at_589_nm": 0.015, "abbe_number": 51, "onset_of_direct_absorption_at_1_per_μm_eV": 4.28, "onset_above_band_gap_eV": 0.45, "onset_of_direct_absorption_at_10_per_μm_eV": 6.35, "direct_absorption_at_589_nm_per_μm": 0, "efficiency_of_an_ideal_solar_cell_0.5_μm_thick_by_direct_absorption_percent": 0.0}, "ground_state": {"method": "r²SCAN+U", "program": "dft", "energy_above_hull_meV_per_atom": 6, "magnetic_order": "ferrimagnetic", "kind_of_order_is_decided_in_this_method": false}, "notes_on_the_results": {"notes": ["Every transition is moved up by 0.65 eV, which makes the least direct gap 3.83 eV, as in HSE06. That is also its band gap.", "The transition across r²SCAN+U's least direct gap, at Γ, is forbidden or nearly so: its Kane energy 2|p|²/m is under 0.01 eV. The first transition at that point whose mean Kane energy is 1 eV or more lies 2.94 eV higher.", "Direct absorption that is under 1 per μm, but can still matter in a thick piece, begins at the least direct gap of 3.83 eV.", "The polarisations' onsets lie close together: their spread, from where one reaches 1 per μm to where all do, is 0.08 eV.", "Up to 11 eV, the mean ε₂, smoothed by 0.1 eV, has a peak of 1.1 at 7.2 eV.", "The remaining notes are on the crystal's structure and ground state.", "The lowest calculated mixture of competing phases rests on the fitted energy of Fe, with which that metal's compounds are usually off by 0.1 eV for each of its atoms, and seldom by over 0.3. Alloys and other metal-rich compounds of Fe are left out in r²SCAN+U, and one of them might lower the mixture.", "The magnetic order is undecided, since the lowest states are too close to rank with confidence."]}, "run_times": {"this_property": ["HSE06 single point with band energies (52 atoms, 15 k-points, bands at 8 k-points, spin-polarised): 2.6 min on 32 vCPUs (AMD EPYC).", "r²SCAN+U single point with independent-particle optics (52 atoms, 100 k-points, 411 bands, k·p interpolation between the k-points, spin-polarised): 5.2 min on 16 vCPUs (AMD EPYC).", "r²SCAN+U single point with independent-particle optics (52 atoms, 100 k-points, 1 k-point for the optics, 138 empty bands, spin-polarised): 5.8 min on 16 vCPUs (AMD EPYC).", "Together these used 4.3 vCPU-hours."]}}